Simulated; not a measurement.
{"formula": "Ti6Co2Ir", "space_group": "Immm", "property": "relaxed structure and formation energy", "method": {"name": "r²SCAN", "program": "dft", "known_error": "On alloys and other crystals with few anions or none in our tests, it missed measured formation enthalpies by 0.05 eV per atom and volumes by 1.5% on average. Its competing phases and elements may have used any of our builds. Put on one zero, their energies agreed within 0.13 meV per atom in nine of ten, but about one magnetic run in fifty ended in another state."}, "notes": ["A learned potential took the relaxation's first steps, and DFT finished it. No distortion of lower symmetry was looked for, except any that an order of spins or orbitals brings, so the crystal may be unstable against one.", "The values with spin–orbit coupling rest on a further run, with no atom moved. All the others leave it out.", "The hull is built from a list of measured and predicted phases of these elements, in the same method. Most of those were relaxed by a learned potential and then loosely by DFT, which in a few left the potential's cell as it was.", "In our tests the cohesive energies of 22 transition metals missed by 0.4 eV per atom on average, and a compound carries its elements' errors in proportion.", "The states at the Fermi level are averaged over about 0.1 eV.", "A label such as Ti1 counts that element's sites, in the structure's order.", "The formation energy is relative to ω-Ti (lower in r²SCAN than its usual form), ferromagnetic fcc Co (lower in r²SCAN than its usual form) and fcc Ir.", "Our list of phases has no other structure of this formula, so none was compared.", "r²SCAN puts the magnetic metals Cr, Fe and Co too low in energy beside many of their compounds, so one that has been made can seem unstable, most of all where that element is among its competing phases. In our tests, the formation energies of CoSb, Co₂P, Zr₂Co, HfCo₂, FeGe, FeSi and Cr₃Si lay about 0.1 to 0.2 eV per atom above measured ones, but those of Pt's alloys with Cr or Fe (CrPt₃, FePt, FePt₃ and Fe₃Pt) lay about as far below."], "structure": {"cell": {"a": 8.045, "b": 8.218, "c": 8.217}, "sites": [["Ti", "8l", 0, 0.2158, 0.1745], ["Ti", "8m", 0.2996, 0, 0.2412], ["Ti", "8n", 0.3174, 0.2872, 0], ["Co", "4e", 0.1478, 0, 0], ["Co", "4i", 0, 0, 0.3543], ["Ir", "2b", 0, 0.5, 0.5], ["Ir", "2d", 0.5, 0, 0.5]], "relaxed_in": "r²SCAN", "before_relaxation": {"source": "a calculated one from the Alexandria database", "space_group": "Immm", "cell": {"a": 8.063, "b": 8.205, "c": 8.299}, "sites": [["Ti", "8l", 0, 0.2174, 0.1753], ["Ti", "8m", 0.2998, 0, 0.2421], ["Ti", "8n", 0.3147, 0.2871, 0], ["Co", "4e", 0.1477, 0, 0], ["Co", "4i", 0, 0, 0.356], ["Ir", "2b", 0, 0.5, 0.5], ["Ir", "2d", 0.5, 0, 0.5]]}}, "values": {"formation_energy_eV_per_atom": -0.378, "energy_above_hull_meV_per_atom": 76, "cohesive_energy_eV_per_atom": 5.34, "band_gap_eV": 0.0, "states_at_fermi_level_per_eV_per_atom": 0.93, "unenhanced_sommerfeld_coefficient_mJ_per_K2_per_mol_of_atoms": 2.2, "density_g_per_cm3": 7.3, "volume_Å3_per_atom": 15.09, "magnetic_order": "none", "formation_energy_with_spin_orbit_eV_per_atom": -0.379, "band_gap_with_spin_orbit_eV": 0.0, "states_at_fermi_level_with_spin_orbit_per_eV_per_atom": 0.93, "dimensions_of_bonding": 3, "is_polar": false, "nearest_neighbours_Å": {"Ti–Co": 2.31, "Ti–Ir": 2.56}, "neighbours": {"Ti1": "3 Co (1 at 2.31 and 2 at 2.57 Å), 1 Ir at 2.74 Å and 9 Ti at 2.87 to 3.05 Å", "Ti2": "2 Co at 2.33 and 2.58 Å, 2 Ir at 2.56 and 2.67 Å and 9 Ti at 2.91 to 3.23 Å", "Ti3": "3 Co (2 at 2.58 and 1 at 2.73 Å), 2 Ir at 2.78 and 3.09 Å and 10 Ti (9 at 2.91 to 3.09 and 1 at 3.50 Å)", "Co1": "8 Ti (2 at 2.33, 4 at 2.57 and 2 at 2.73 Å), 1 Co at 2.38 Å and 1 Ir at 2.83 Å", "Co2": "8 Ti (2 at 2.31 and 6 at 2.58 Å) and 1 Co at 2.39 Å", "Ir1": "8 Ti (4 at 2.56 and 4 at 2.78 Å) and 2 Co at 2.83 Å", "Ir2": "12 Ti (4 at 2.67, 4 at 2.74 and 4 at 3.09 Å) [icosahedron]"}, "lowest_mixture_of_other_formulas": [{"formula": "TiCo", "space_group": "Pm-3m", "share_of_atoms": 0.444, "formation_energy_eV_per_atom": -0.408, "structure_is_from": "the Materials Project"}, {"formula": "Ti3Ir", "space_group": "Pm-3n", "share_of_atoms": 0.444, "formation_energy_eV_per_atom": -0.614, "structure_is_from": "the Materials Project"}, {"formula": "Ti", "share_of_atoms": 0.111}], "energy_above_that_mixture_meV_per_atom": 76}, "notes_on_the_results": {"notes": ["No lower state came from starting with parallel or opposed spins. The relaxation ended with a net 0.42 μB in its cell of 18 atoms, which counts as only a trace, so the final run had no spin."]}, "run_times": {"relaxation_and_ground_state": ["The learned potential PET-OMat, first guess at the structure, which DFT may not use (18 atoms): 11 s on 4 vCPUs (Intel Xeon).", "r²SCAN single point, 4 runs (18 atoms): from 13 s (108 k-points, light settings) to 33 s (32 k-points, spin-polarised) on 4 vCPUs (Intel Xeon), summing to 83 s.", "r²SCAN single point, 14 runs: from 10 s (18 atoms, 108 k-points, spin-polarised, light settings) to 3.5 min (36 atoms, 96 k-points, spin-polarised, light settings) on 16 vCPUs, summing to 9.4 min.", "r²SCAN relaxation (18 atoms, 192 k-points, spin-polarised, 8 steps): 2.0 min on 16 vCPUs (Intel Xeon).", "r²SCAN single point with band energies (18 atoms, 192 k-points, bands at 136 k-points): 20 s on 16 vCPUs (Intel Xeon).", "r²SCAN single point with density of states (18 atoms, 4×4×4 k-mesh, 8×8×8 k-mesh for the density of states): 17 s on 16 vCPUs (Intel Xeon).", "r²SCAN+SOC single point with density of states (18 atoms, 4×4×4 k-mesh, 8×8×8 k-mesh for the density of states): 68 s on 16 vCPUs (Intel Xeon).", "Together these used 3.6 vCPU-hours."]}}